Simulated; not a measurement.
{"formula": "TlPd(SO4)2", "space_group": "P-1", "property": "electric field gradients and quadrupole couplings", "method": {"name": "r²SCAN", "program": "dft", "known_error": "In our tests on 74 crystals, none a known magnet or with a U, 83 quadrupole couplings lay typically 10% from the measured ones, but small ones can be far off, and in four salts with nearly degenerate d orbitals Fe's Mössbauer splittings were mostly 1.6 to 3 times too large."}, "notes": ["The gradients are for atoms at rest. Vzz is the tensor's principal value of largest size. A coupling is the size of eQVzz/h, for the isotope's tabulated quadrupole moment Q (Stone, IAEA, INDC(NDS)-0833, 2021). A site's number counts its element's sites in the structure's order.", "Spin–orbit coupling is left out, which can move the gradients at and beside Tl. In our tests it moved some heavy elements' by next to nothing, and Bi's in Bi₂Se₃ by over half.", "We haven't compared a gradient at Tl with measurement, so the known error doesn't cover it.", "The gradients are those of the magnetic state, whose order, uneven filling of the orbitals or slight distortion can give a site a gradient or an asymmetry that the structure's symmetry forbids. Where it makes a site's atoms differ, the largest is given. An NQR line leaves out the hyperfine field of that order, which would split it.", "The remaining notes are on the crystal's structure and ground state.", "r²SCAN can choose the wrong magnetic order, or give one to a crystal that really has none."], "caution": "Some of these results are doubtful; see the notes after them.", "structure": {"cell": {"a": 4.715, "b": 4.839, "c": 8.842, "alpha": 76.32, "beta": 74.77, "gamma": 61.04}, "sites": [["Tl", "1a", 0, 0, 0], ["Pd", "1h", 0.5, 0.5, 0.5], ["S", "2i", 0.2221, 0.248, 0.2923], ["O", "2i", 0.0977, 0.4815, 0.647], ["O", "2i", 0.2097, 0.9418, 0.3427], ["O", "2i", 0.2849, 0.315, 0.1203], ["O", "2i", 0.4966, 0.2375, 0.3537]], "relaxed_in": "r²SCAN", "starting_structure": "a calculated one from the Alexandria database"}, "values": {"sites": {"Tl": {"Vzz_1e21_V_per_m2": 6.66, "asymmetry": 0.18}, "Pd": {"Vzz_1e21_V_per_m2": null}, "S": {"Vzz_1e21_V_per_m2": -2.61, "asymmetry": 0.82, "isotope": "33S", "quadrupole_coupling_size_MHz": 4.38, "highest_NQR_line_MHz": 2.42}, "O1": {"Vzz_1e21_V_per_m2": 14.8, "asymmetry": 0.65, "Vzz_axis": "at 17° to its shortest bond (to S)", "isotope": "17O", "quadrupole_coupling_size_MHz": 9.18, "highest_NQR_line_MHz": 2.57}, "O2": {"Vzz_1e21_V_per_m2": 13.4, "asymmetry": 0.35, "Vzz_axis": "towards a neighbouring S", "isotope": "17O", "quadrupole_coupling_size_MHz": 8.31, "highest_NQR_line_MHz": 2.44}, "O3": {"Vzz_1e21_V_per_m2": 12.3, "asymmetry": 0.08, "Vzz_axis": "towards a neighbouring S", "isotope": "17O", "quadrupole_coupling_size_MHz": 7.62, "highest_NQR_line_MHz": 2.28}, "O4": {"Vzz_1e21_V_per_m2": 15.3, "asymmetry": 0.64, "Vzz_axis": "at 15° to its shortest bond (to S)", "isotope": "17O", "quadrupole_coupling_size_MHz": 9.46, "highest_NQR_line_MHz": 2.66}}}, "ground_state": {"method": "r²SCAN", "program": "dft", "energy_above_hull_meV_per_atom": 17, "magnetic_order": "antiferromagnetic"}, "notes_on_the_results": {"notes": ["In 10²¹ V/m², Vzz comes out as −10.2 (asymmetry 0.20) at Pd. That isn't given as a value, since it's what is left of large parts that cancel, on which our codes have disagreed.", "By Löwdin's projections, O1's p orbital along the axis of Vzz holds 1.42 electrons, and the two across it 1.76 each on average; O2's p orbital along the axis of Vzz holds 1.44 electrons, and the two across it 1.76 each on average; O4's p orbital along the axis of Vzz holds 1.41 electrons, and the two across it 1.77 each on average. These counts move charge from anions to cations, so they compare only between sites with like neighbours, and to about 0.03 electron. In our tests such counts followed large changes of a gradient, but not always those of about 10%.", "Where the asymmetry is near 1, Vzz's sign and axis say little.", "The remaining notes are on the crystal's structure and ground state.", "The crystal's relaxation began in space group R-3 with 12 atoms in the primitive cell, and didn't keep that symmetry.", "Without a U, the gap in r²SCAN of a compound with moments on an open d shell can be several times too narrow."]}, "run_times": {"this_property": ["r²SCAN single point with electric field gradients (24 atoms, 128 k-points, spin-polarised): 41 s on 16 vCPUs (Intel Xeon).", "r²SCAN single point (24 atoms, 128 k-points, spin-polarised): 46 s on 16 vCPUs (Intel Xeon).", "Together these used 23 vCPU-minutes."]}}